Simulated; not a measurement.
{"formula": "Ba2SrWO6", "space_group": "C2/m", "property": "point defect", "of": {"defect": "Dy on Sr's site"}, "method": {"name": "HSE06 supercell at one k-point, with the atoms held where r²SCAN left them after a search in PBEsol, and corrected for its size, with the 4f electrons of Dy held in the core, as many as Dy³⁺ has", "program": "VASP 6.6.1, with our DFT code for the band gap and the permittivities, and pydefect 0.10.1 for the correction", "known_error": "This sort of defect wasn't checked systematically, but donors' levels deeper than 0.1 eV were 0.3 eV from measured ones on average, and anion vacancies' 0.5 eV; any level at which the 4f shell of Dy gains or loses an electron is missing, and so is any charge that needs one."}, "notes": ["Charges from +1 to −1 were calculated, in a supercell of 60 atoms whose images lie 10.4 Å apart. There, at one mean-value k-point, away from Γ, VASP relaxed ten defect structures with PBEsol, and then, with r²SCAN, the best at each charge that the defect held. A relaxation stops, often at its first step in the second functional, once it is predicted to gain under 4 meV more in the first or 8 meV in the second, and that gain is counted. One that runs out of steps may have up to 50 meV left. The size correction (after Kumagai and Oba) uses a static permittivity of 19 to 31 by axis.", "Only the nearest neighbours are listed, so longer bonds may be left out.", "In such a compound of W, HSE06's gap may be too wide as well as too narrow, and the levels' depths err with it.", "The remaining notes are on the crystal's structure and ground state.", "In a wide-gap oxide of Ti, V, Nb, Ta, Mo or W, the gap in r²SCAN is typically 0 to 15% below the measured edge of absorption, by our tests."], "caution": "Some of these results are doubtful; see the notes after them.", "structure": {"cell": {"a": 10.444, "b": 6.036, "c": 6.138, "beta": 125.03}, "sites": [["Ba", "4i", 0.2477, 0, 0.7409], ["Sr", "2a", 0, 0, 0], ["W", "2d", 0, 0.5, 0.5], ["O", "4i", 0.2815, 0, 0.2089], ["O", "8j", 0.0404, 0.2749, 0.3233]], "relaxed_in": "r²SCAN", "starting_structure": "a calculated one from the Materials Project"}, "values": {"host_band_gap_eV": 4.3, "stable_charges": null, "transition_levels": [{"charges": "+1/0", "above_valence_band_eV": null, "below_conduction_band_eV": null}]}, "ground_state": {"method": "r²SCAN", "program": "our DFT code", "energy_above_hull_meV_per_atom": 0, "magnetic_order": "none"}, "notes_on_the_results": {"notes": ["VASP then ran HSE06 on two of the defect's structures and on the perfect cell, with the atoms held. Those are the states that were stable in r²SCAN or might become so, and the hybrid hasn't tested any other charge. The valence-band top is the perfect cell's highest level, moved by r²SCAN's step from its k-point to the true top, and the gap of 4.3 eV is HSE06's by our DFT code. These values leave out spin–orbit coupling, which narrows the ground state's gap by 0.02 eV.", "The study in r²SCAN has these doubts. An electron traps itself beside it by 0.33 eV, and in the perfect crystal by 0.21 eV, so the defect hardly binds it, and the energy and levels at a charge of 0 aren't counted. The hybrid ran only on its structures, so a level beside a charge of 0 isn't settled here either.", "As the Fermi level rises through the gap, the defect's charge seems to go from +1 to 0. (+1/0) isn't settled: at a charge of 0, the study in r²SCAN, with self-interaction taken out, traps its electron, and the hybrid binds it less than that study does, and by under 0.6 eV if at all, on a structure from that study. It isn't known whether the defect can turn negative.", "Counting from the valence-band top, the study from r²SCAN's energies, in the same gap, has (+1/0) at 3.97 eV. That study's energy at a charge of 0 isn't plain r²SCAN's, whose self-interaction tends to spread a carrier. The trapped electron's energy is taken from its orbital, as calculated in the same structure without that carrier. Not all of that study's levels are settled.", "At a charge of +1, it has 6 O at 2.28 Å, where Sr had 6 O at 2.43 Å.", "With self-interaction taken out, the study in r²SCAN traps an electron 0.33 eV from the conduction-band bottom, at a charge of 0. Methods can differ by half an eV or more on such a carrier, even on one structure.", "The 4f electrons of Dy are held in the core, so any band edge, level or trapping that they would bring is left out. At a charge of −1 the extra electrons spread widely from each of the search's usual starting structures that settled in PBEsol, whose conduction band lies too low. So four distorted starting structures were relaxed again at a k-point where that band lies 0.05 eV higher. None gave a settled structure with those electrons localised in the gap. A DX centre isn't ruled out.", "These further numbers aren't settled. A state at a charge of 0 isn't counted, since a carrier is bound less than in r²SCAN with its self-interaction taken out. If it is counted, then by HSE06's own states, at +1 and 0, (+1/0) lies 0.06 eV below the conduction-band bottom.", "No starting structure put a second electron into the first one's distortion, so a state with two may lie lower than any here, which would deepen its level or add one."]}, "run_times": {"this_property": ["Our DFT code, r²SCAN single point (10 atoms, 4×4×4 k-mesh): 9 s on 4 vCPUs (AMD EPYC).", "Our DFT code, HSE06 single point with band energies (10 atoms, 3×3×3 k-mesh, bands at 5 k-points): 32 s on 16 vCPUs (AMD EPYC).", "Our DFT code, r²SCAN single point with band energies (10 atoms, 5×5×5 k-mesh, bands at 4 k-points): 13 s on 4 vCPUs (AMD EPYC).", "Our DFT code, r²SCAN DFPT Γ-point phonons, permittivity and Born charges with their ground state (10 atoms, 4×4×4 k-mesh, further k-points of its own for the field's response): 24 s on 16 vCPUs (AMD EPYC).", "pydefect, finite-size charge corrections, 17 runs: 2 to 3 s each on 4 vCPUs, summing to 35 s.", "Its runs, timed or not, include those on the perfect crystal, and the semilocal search for the defect's structures."]}}